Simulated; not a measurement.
{"formula": "C2H4Cl2Pt", "space_group": "P-1", "property": "effective masses", "method": {"name": "r²SCAN+rVV10 without spin–orbit coupling or phonons, as the bare bands' conductivity masses, averaged over each edge's carriers at 300 K", "program": "The DFT code and BoltzTraP2 26.3.1"}, "notes": ["A carrier's mass is the harmonic mean over directions.", "The distance to the next band is the least at one k-point, among the states within 0.1 eV of the edge.", "A density-of-states mass gives the effective density of states at 300 K, and can lie under the conductivity mass where a band isn't parabolic.", "Spin–orbit coupling on its heavy atoms can change the masses markedly.", "Values are capped at 50 mₑ. A heavier mass is only rough, and the interpolation's noise can make it far too light.", "Coordinates of k are in the reciprocal axes of the conventional cell.", "The remaining notes are on the crystal's structure and ground state.", "In a crystal of molecules, the gap in r²SCAN+rVV10 was typically 35 to 45% narrower than by G₀W₀ in our tests.", "With spin–orbit coupling a gap in r²SCAN+rVV10 is usually too narrow, so it needn't be nearer the real one than the gap without."], "caution": "Some of these results are doubtful; see the notes after them.", "structure": {"cell": {"a": 6.543, "b": 10.032, "c": 11.933, "alpha": 87.57, "beta": 74.97, "gamma": 72.42}, "sites": [["Pt", "2i", 0.0029, 0.1726, 0.4887], ["Pt", "2i", 0.2607, 0.0486, 0.1592], ["Pt", "2i", 0.3213, 0.6981, 0.1895], ["C", "2i", -0.0138, 0.2326, 0.188], ["C", "2i", 0.0552, 0.1925, 0.0698], ["C", "2i", 0.1946, 0.2821, 0.5414], ["C", "2i", 0.2577, 0.265, 0.4201], ["C", "2i", 0.3949, 0.4751, 0.8763], ["C", "2i", 0.4501, 0.4721, 0.7546], ["H", "2i", 0.0328, 0.8633, 0.9665], ["H", "2i", 0.0339, 0.316, 0.2188], ["H", "2i", 0.0841, 0.3808, 0.583], ["H", "2i", 0.1564, 0.7913, 0.7557], ["H", "2i", 0.1573, 0.2439, 0.0083], ["H", "2i", 0.1953, 0.3508, 0.3674], ["H", "2i", 0.2619, 0.4359, 0.9251], ["H", "2i", 0.2928, 0.2137, 0.5937], ["H", "2i", 0.3618, 0.4303, 0.7067], ["H", "2i", 0.4056, 0.1837, 0.3757], ["H", "2i", 0.4407, 0.5473, 0.9229], ["H", "2i", 0.4604, 0.4595, 0.2929], ["Cl", "2i", 0.0256, 0.9085, 0.1999], ["Cl", "2i", 0.0994, 0.5664, 0.1761], ["Cl", "2i", 0.2537, 0.9543, 0.5038], ["Cl", "2i", 0.2585, 0.6236, 0.5245], ["Cl", "2i", 0.47, 0.1531, 0.7988], ["Cl", "2i", 0.4911, 0.8272, 0.8823]], "relaxed_in": "r²SCAN+rVV10", "starting_structure": "a measured one from the Crystallography Open Database"}, "values": {"electron_mass_mₑ": 2.1, "electron_masses_by_direction_mₑ": {"at 21° from a": 0.94, "at 21° from the normal to the ac plane": 2.9, "normal to the ab plane": 48}, "electron_density_of_states_mass_mₑ": 3.8, "effective_density_of_conduction_states_at_300_K_per_cm3": 1.9e+20, "conduction_bottom_at": "zone-boundary point k = (0.5, 0, 0.5)", "distance_to_the_next_conduction_band_eV": 0.0, "hole_mass_mₑ": 26, "hole_masses_by_direction_mₑ": {"at 29° from the normal to the ab plane": 15, "at 28° from a": 34, "at 13° from the normal to the ac plane": "over 50"}, "hole_density_of_states_mass_mₑ": 13, "effective_density_of_valence_states_at_300_K_per_cm3": 1.2e+21, "valence_top_at": "near k = (0, 0.33, −0.44)", "distance_to_the_next_valence_band_eV": 0.0}, "ground_state": {"method": "r²SCAN+rVV10", "program": "dft", "energy_above_hull_meV_per_atom": 76, "magnetic_order": "none"}, "notes_on_the_results": {"notes": ["Holes, whose edge lies at a point near k = (0, 0.33, −0.44): 15.4 mₑ at 29° from the normal to the ab plane, 34.0 at 28° from a and 50 at 13° from the normal to the ac plane, with a harmonic mean of 26.3. Their density-of-states mass, with all bands and valleys, is 13.2 mₑ. At the edge's own wavevector, the next band lies 0.07 eV lower. Among the states within 0.1 eV of the edge, that vertical distance falls to zero.", "The remaining notes are on the crystal's structure and ground state.", "Its volume ends 5% smaller than in the measured structure from which it began. The calculation leaves out thermal and zero-point expansion.", "The ground state's band edges weren't searched for again with spin–orbit coupling, so its gap with that may be too wide."], "on_the_method": {"known_error": "We have no test on crystals of molecules or on bands as narrow as its holes', whose masses depend strongly on the functional, and whose real carriers often hop as small polarons."}}, "run_times": {"this_property": ["r²SCAN+rVV10 single point with band energies, 6 runs (54 atoms, 16 k-points): from 35 s (bands at 1 k-point) to 4.3 min (bands at 320 k-points) on 16 vCPUs, summing to 14 min.", "BoltzTraP2, band interpolation and Boltzmann transport (54 atoms, 17 bands, 493 irreducible k-points): 7 s on 4 vCPUs (AMD EPYC).", "Together these used 3.6 vCPU-hours."]}}